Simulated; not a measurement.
{"series": "Loss of X from ZrIX3 as a radical, in the gas", "what_changes": "the ligand X", "about": "These values are gathered from the members' own records, and the series may have further members that aren't given here. A pair of members is compared in the methods that have both. The methods disagree on it if two put it in opposite orders, each by more than any stated margin, and it's otherwise too close to tell if one is within that margin. Signs are counted likewise. A percentage is null where the mean size is within the margin. Agreement between methods doesn't show that they're right.", "quantities": [{"quantity": "the reaction's enthalpy at 298 K, in kJ/mol", "methods_and_checks": ["Single points, in Gaussian bases, on PBE0-D3(BJ) structures, with shared vibrational and spin–orbit terms. CCSD(T) is in a triple-zeta basis, with MP2's correction to quadruple zeta. A member may never have been made. The check that follows covers only the members that are marked as within it. On 30 measured transition metals' bond enthalpies (nearly all to F, Cl or methyl, and none of them to Zr or Hf), ωB97M-V is off by a mean of 18 kJ/mol (4.8%), and passes the marks that were set beforehand."], "members": [{"member": "ZrCl3I (X = Cl)", "ωB97M-V": 470.8, "PBE0-D3(BJ)": 472.5, "r²SCAN-D4": 480.2, "ωB97M(2)": 472.4, "CCSD(T)": 469.0}, {"member": "ZrI(NMe2)3 (X = NMe2, dimethylamido)", "ωB97M-V": 382.1, "PBE0-D3(BJ)": 368.0, "r²SCAN-D4": 359.7, "ωB97M(2)": 389.9, "CCSD(T)": 390.2}, {"member": "ZrI(OMe)3 (X = OMe, methoxo)", "ωB97M-V": 469.8, "PBE0-D3(BJ)": 455.1, "r²SCAN-D4": 451.9, "ωB97M(2)": 475.8, "CCSD(T)": 479.9}], "agreement": {"margin": 4.0, "all methods": {"on_each_member's_sign": {"agree": 3, "disagree": 0}, "on_each_pair's_order": {"agree": 2, "disagree": 1}}, "PBE0-D3(BJ) against ωB97M-V": {"on_each_member's_sign": {"agree": 3, "disagree": 0}, "on_each_pair's_order": {"agree": 2, "disagree": 0, "too_close_to_tell": 1}, "mean_difference": -9.03, "mean_absolute_difference_as_percent_of_the_mean_size": 2.3, "mean_absolute_difference_in_changes_between_members_as_percent_of_their_mean_size": 18.5}, "r²SCAN-D4 against ωB97M-V": {"on_each_member's_sign": {"agree": 3, "disagree": 0}, "on_each_pair's_order": {"agree": 2, "disagree": 0, "too_close_to_tell": 1}, "mean_difference": -10.3, "mean_absolute_difference_as_percent_of_the_mean_size": 3.8, "mean_absolute_difference_in_changes_between_members_as_percent_of_their_mean_size": 35.9}, "ωB97M(2) against ωB97M-V": {"on_each_member's_sign": {"agree": 3, "disagree": 0}, "on_each_pair's_order": {"agree": 2, "disagree": 0, "too_close_to_tell": 1}, "mean_difference": 5.13, "mean_absolute_difference_as_percent_of_the_mean_size": 1.2, "mean_absolute_difference_in_changes_between_members_as_percent_of_their_mean_size": 7.0}, "CCSD(T) against ωB97M-V": {"on_each_member's_sign": {"agree": 3, "disagree": 0}, "on_each_pair's_order": {"agree": 2, "disagree": 0, "too_close_to_tell": 1}, "mean_difference": 5.47, "mean_absolute_difference_as_percent_of_the_mean_size": 1.5, "mean_absolute_difference_in_changes_between_members_as_percent_of_their_mean_size": 13.4}}}, {"quantity": "the length of the bond that breaks, in Å", "methods_and_checks": ["Relaxed in PBE0-D3(BJ), in the DFT code. On 33 measured gas-phase bond lengths, PBE0-D3(BJ) is off by a mean of 0.009 Å (0.5%), and passes the marks that were set beforehand."], "members": [{"member": "ZrCl3I (X = Cl)", "PBE0-D3(BJ)": 2.313}, {"member": "ZrI(NMe2)3 (X = NMe2, dimethylamido)", "PBE0-D3(BJ)": 2.016}, {"member": "ZrI(OMe)3 (X = OMe, methoxo)", "PBE0-D3(BJ)": 1.902}]}]}